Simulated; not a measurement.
{"property": "core-level binding energies and their shifts (XPS)", "surface": "hydroxylated α-Al₂O₃(0001), with 15.3 bridging OH per nm²", "species": "What this step leaves on the surface.", "step": "First ligand exchange, on hydroxylated α-Al₂O₃(0001), with 15.3 bridging OH per nm²: Ti(OiPr)₄ binds at O–H and loses OiPr as iPrOH", "equation": "O–H* + Ti(OiPr)₄ → O–Ti(OiPr)₃* + iPrOH", "notation": "A star marks what is bound to the surface. OiPr is isopropoxo.", "molecules": ["Ti(OiPr)₄, tetraisopropoxotitanium (TTIP)", "iPrOH, isopropanol"], "structure_from": "r²SCAN+rVV10 in our DFT code relaxed it, after a search with a learned potential. In that functional the step's energy is -1.26 eV, where a negative one is downhill. That doesn't show that the step occurs, and the product may have lower forms.", "series": ["Core levels after a step on several surfaces: Ti(OiPr)₄ binds at X–H and loses OiPr as iPrOH, changing the surface", "Core levels after a step on hydroxylated α-Al₂O₃(0001), with 15.3 bridging OH per nm²: TiL₄ binds at O–H and loses L as HL, changing the ligand L", "Core levels after a step on hydroxylated α-Al₂O₃(0001), with 15.3 bridging OH per nm²: Ti(OiPr)₄ loses one OiPr after another, the first as it arrives from the gas, changing the number of ligands already lost"], "slab": "The slab was cut from the bulk crystal, with 4 Al–O₃–Al layers, of which the lowest is held. Each outer Al was replaced by three H. Its back is bare and relaxed. Here its cell has 49 Al, 87 O, 41 H, Ti and 9 C in all, on 1.37 nm², which makes 0.73 of the added species per nm².", "definition": "A binding energy is the energy that takes one electron out of that atom's core shell, with the other electrons relaxed and the nuclei held, as in the main line of an X-ray photoelectron spectrum (XPS). It counts from the clean face's vacuum level, with the substrate's own lines held where they are on the clean face, as spectra are aligned in practice. A measured spectrum counts from the sample's Fermi level, and so lies several eV lower, so it's the distances between the lines here, the substrate's included, that compare with one. A shift is this line less the other, so that a positive one is a higher binding energy. Its initial-state part is the change in the depth of the shell's Kohn–Sham level without a hole, and its final-state part is the rest, which is negative where the hole is better screened. Satellites, multiplets and vibrations are left out.", "method": "Plane-wave PAW DFT in VASP 6.6.1, in r²SCAN, HSE06 and PBEsol, all on that one structure, with a cutoff of 450 eV, real-space projectors, Gaussian smearing of 0.05 eV, the Γ point, and the Coulomb kernel cut off across the vacuum. The PAW files are Al_GW, O, H, Ti_sv and C. Each energy is the difference of two self-consistent total energies, with and without the hole (ΔSCF). The hole is spherical and has no spin, and the rest of the core is frozen. The runs have no spin. The electron leaves the slab. Our own classical correction turns the thin slab, with a hole in every cell, into a thick solid with one hole. It treats the hole as a charge in a layered dielectric (after Komsa and Pasquarello, Phys. Rev. Lett. 110, 095505, 2013), whose permittivity is the slab's own answer to a field in r²SCAN. With a hole the bands' fillings are held, with few or no empty bands, so VASP's warnings of too few bands and of their order are expected. The energy is minimised until a step gains under 3 meV, or for at most 16 steps (twice, if those still gain over 30), in PBEsol from the ground state's orbitals, and then in each other functional from the last one's. That aims at the state which grows out of the ground state, though where the hole pulls an empty level down, electrons can drift into it. Charges are Bader's, from critic2, and count the hole's own. They're only a rough guide to a shift, since a hole makes its atom's basin swell, and the border between two atoms of one element moves easily. So a species' gain of Bader electrons overstates what the hole draws from the slab, most of all where its atom is bonded to the surface. A bond here is a distance within about 0.4 Å of the sum of two covalent radii.", "scale": "The calculation gives only differences, so each functional is made to match one measured line of each element, which no shift depends on: Ti 2p3/2 at 453.8 eV from the Fermi level in titanium (as given by the X-Ray Data Booklet), with HSE06 made to match r²SCAN on TiCl4 gas instead; O 1s at 539.9 eV in H2O gas (as given by Ozaki et al., 2016); C 1s at 290.84 eV in CH4 gas (as given by Wang and Chong, 2025); Al 2p3/2 at 72.7 eV from the Fermi level in aluminium (as given by Preobrajenski et al., 2021), with HSE06 made to match r²SCAN on AlCl3 gas instead. ", "known_errors": "Our lab check was on OH, water and small molecules on oxides, half of them on TiO₂. r²SCAN missed 14 measured shifts between two lines of one element in one sample by 0.30 eV on average, or 11% of their mean size (HSE06 by 0.31 eV and PBEsol by 0.29 eV), and by 1.1 at most, and had the right sign in 14 of the 14 of 0.2 eV or more. It missed 4 distances between lines of unlike elements by 0.34 eV on average, or 0.16% (HSE06 by 0.26 eV and PBEsol by 0.53 eV), and by 0.5 at most. That met our own marks. It had no case like this one, with such a species on this sort of substrate, so these values' errors may be larger. A transition metal's own line in a compound is less sure: r²SCAN missed 6 measured shifts of Ti, Cr, Fe and Co between gases by 0.45 eV on average, or 18% (HSE06 by 0.30 eV). The scale of Ti and Al is set in a metallic crystal, and carries over to other materials less well. On such scales r²SCAN's binding energies of gases were off from measurements by -0.1 to +0.1 eV for Sn, -1.2 to -0.3 eV for Ti, -1.1 to -0.3 eV for Cr, +0.3 to +0.4 eV for Fe and +0.2 to +0.9 eV for Co (at most 0.3%), and no other element was tested. A distance between such a line and another element's has that error too, and shifts between like compounds should be surer. On the molecules by which we chose the PAW files, r²SCAN's shifts differed on average from those of all-electron PySCF, whose whole core relaxes, by 0.09 eV for Ti (3%; 3 molecules; 0.10 eV in the final-state part alone), 0.03 eV for O (2%; 8 molecules; 0.05 eV in the final-state part alone), 0.05 eV for C (1%; 10 molecules; 0.03 eV in the final-state part alone) and 0.15 eV for Al (6%; 6 molecules; 0.09 eV in the final-state part alone). In tests on a few insulators and semiconductors, a line moved by 0.03 eV on average and 0.16 at most with the holes twice as far apart, at the same coverage (21 holes, in PBEsol); by 0.03 eV on average and 0.10 at most with a thicker slab (9 holes, in PBEsol); by 0.01 eV on average and 0.08 at most with a finer k-mesh (15 holes, in PBEsol); by 0.03 eV on average and 0.13 at most with a cutoff of 600 eV and exact projectors (9 holes, in r²SCAN). Between our thin slabs of one compound, the distance of the substrate's own lines from each other varies by up to about 0.4 eV (0.7 in SrTiO₃). No shift of a surface species from a free molecule was checked against measurements, and such a one also has the error of the face's vacuum level. The lines are for this coverage, and include the field of the species in the other cells. In three PBEsol tests outside metals, a quarter of the coverage moved a line by 0.14 to 0.37 eV, or 14 to 27% of the species' change to the vacuum level. A line also depends on its structure: bonds 0.02 Å shorter moved one molecule's Hf 4f by 0.22 eV.", "substrate": {"about": "Its own lines are of a hole on one atom near the clean slab's middle, which is only 4 Å under its outermost atoms, moved by their initial-state shifts to the mean of that element's atoms there.", "binding_energy_eV": {"Al 2p3/2": {"r²SCAN": 77.52, "HSE06": 77.42, "PBEsol": 77.28}, "O 1s": {"r²SCAN": 534.24, "HSE06": 534.16, "PBEsol": 534.34}}, "standard_deviation_of_those_atoms'_levels_in_r²SCAN_eV": {"Al": 0.13, "O": 0.04}, "electronic_permittivity_in_the_slab's_middle_in_r²SCAN": 3.1, "change_of_the_vacuum_level_from_the_clean_face's_in_r²SCAN_eV": 0.27}, "lines": [{"line": "Ti 2p3/2", "atom": "Ti1", "which_is": "Ti in C9H21O3Ti, bonded to 3 O, and to 3 O of the surface", "atoms_like_it_with_itself": 1, "bond_lengths_ang": {"O": [1.86, 1.87, 1.88], "surface O": [1.87, 2.25, 2.25]}, "height_over_the_clean_face's_outermost_heavy_atom_ang": 1.4, "binding_energy_eV": {"r²SCAN": 461.33, "HSE06": 461.58, "PBEsol": 460.94}, "shifts": [{"from": "free Ti(OiPr)4's Ti bonded to 4 O", "eV": {"r²SCAN": -0.97, "HSE06": -0.9, "PBEsol": -1.04}, "initial-state_part_in_r²SCAN_eV": 0.1, "final-state_part_in_r²SCAN_eV": -1.07}], "in_r²SCAN": {"bader_charge_without_and_with_the_hole_e": [2.31, 2.08], "species'_gain_of_bader_electrons_with_the_hole": 0.46, "correction_for_the_hole's_images_already_included_eV": 2.5}}, {"line": "O 1s", "atom": "O2", "which_is": "O in C9H21O3Ti, bonded to C and Ti", "atoms_like_it_with_itself": 3, "bond_lengths_ang": {"C": [1.41], "Ti": [1.87]}, "hydrogen_bonds": ["accepted from O, 1.72 Å from the H"], "height_over_the_clean_face's_outermost_heavy_atom_ang": 2.2, "binding_energy_eV": {"r²SCAN": 534.88, "HSE06": 534.85, "PBEsol": 535.0}, "shifts": [{"from": "the substrate's own line", "eV": {"r²SCAN": 0.64, "HSE06": 0.69, "PBEsol": 0.66}, "initial-state_part_in_r²SCAN_eV": 0.96, "final-state_part_in_r²SCAN_eV": -0.32}, {"from": "free Ti(OiPr)4's O bonded to C and Ti", "eV": {"r²SCAN": -1.45, "HSE06": -1.49, "PBEsol": -1.43}, "initial-state_part_in_r²SCAN_eV": -0.67, "final-state_part_in_r²SCAN_eV": -0.78}], "in_r²SCAN": {"bader_charge_without_and_with_the_hole_e": [-1.18, -0.71], "species'_gain_of_bader_electrons_with_the_hole": 0.2, "range_of_the_like_atoms'_initial-state_shifts_from_this_one_eV": [-0.2, 0.08], "correction_for_the_hole's_images_already_included_eV": 2.54}}, {"line": "C 1s", "atom": "C3", "which_is": "C in C9H21O3Ti, bonded to H, O and 2 C", "atoms_like_it_with_itself": 3, "bond_lengths_ang": {"H": [1.1], "O": [1.42], "C": [1.52, 1.52]}, "height_over_the_clean_face's_outermost_heavy_atom_ang": 3.3, "binding_energy_eV": {"r²SCAN": 290.32, "HSE06": 290.36, "PBEsol": 290.35}, "shifts": [{"from": "free Ti(OiPr)4's C bonded to H, O and 2 C", "eV": {"r²SCAN": -1.43, "HSE06": -1.47, "PBEsol": -1.44}, "initial-state_part_in_r²SCAN_eV": -0.64, "final-state_part_in_r²SCAN_eV": -0.79}], "in_r²SCAN": {"bader_charge_without_and_with_the_hole_e": [0.58, -0.53], "species'_gain_of_bader_electrons_with_the_hole": 0.15, "range_of_the_like_atoms'_initial-state_shifts_from_this_one_eV": [-0.01, 0.1], "correction_for_the_hole's_images_already_included_eV": 2.64}}, {"line": "C 1s", "atom": "C4", "which_is": "C in C9H21O3Ti, bonded to 3 H and C", "atoms_like_it_with_itself": 6, "bond_lengths_ang": {"H": [1.09, 1.09, 1.09], "C": [1.52]}, "height_over_the_clean_face's_outermost_heavy_atom_ang": 3.4, "binding_energy_eV": {"r²SCAN": 289.0, "HSE06": 289.01, "PBEsol": 289.01}, "shifts": [{"from": "free Ti(OiPr)4's C bonded to 3 H and C", "eV": {"r²SCAN": -1.15, "HSE06": -1.16, "PBEsol": -1.16}, "initial-state_part_in_r²SCAN_eV": -0.44, "final-state_part_in_r²SCAN_eV": -0.71}], "in_r²SCAN": {"bader_charge_without_and_with_the_hole_e": [0.01, -1.11], "species'_gain_of_bader_electrons_with_the_hole": 0.11, "range_of_the_like_atoms'_initial-state_shifts_from_this_one_eV": [-0.06, 0.15], "correction_for_the_hole's_images_already_included_eV": 2.65}}, {"line": "O 1s", "atom": "O5", "which_is": "surface O bonded to H and 2 Al, and to Ti of the species", "atoms_like_it_with_itself": 2, "bond_lengths_ang": {"H": [0.97], "Al": [1.87, 2.04], "species Ti": [2.25]}, "height_over_the_clean_face's_outermost_heavy_atom_ang": 0.1, "binding_energy_eV": {"r²SCAN": 536.03, "HSE06": 536.01, "PBEsol": 535.99}, "shifts": [{"from": "the substrate's own line", "eV": {"r²SCAN": 1.79, "HSE06": 1.86, "PBEsol": 1.65}, "initial-state_part_in_r²SCAN_eV": 1.36, "final-state_part_in_r²SCAN_eV": 0.43}], "in_r²SCAN": {"bader_charge_without_and_with_the_hole_e": [-1.45, -0.9], "correction_for_the_hole's_images_already_included_eV": 2.35}}, {"line": "O 1s", "atom": "O6", "which_is": "surface O bonded to 2 Al, and to Ti of the species", "atoms_like_it_with_itself": 1, "bond_lengths_ang": {"Al": [1.81, 1.92], "species Ti": [1.87]}, "height_over_the_clean_face's_outermost_heavy_atom_ang": 0.0, "binding_energy_eV": {"r²SCAN": 533.56, "HSE06": 533.52, "PBEsol": 533.68}, "shifts": [{"from": "the substrate's own line", "eV": {"r²SCAN": -0.69, "HSE06": -0.64, "PBEsol": -0.66}, "initial-state_part_in_r²SCAN_eV": -0.27, "final-state_part_in_r²SCAN_eV": -0.42}], "in_r²SCAN": {"bader_charge_without_and_with_the_hole_e": [-1.42, -0.86], "correction_for_the_hole's_images_already_included_eV": 2.38}}], "agreement_of_the_functionals": {"shifts_whose_sign_they_agree_on": 7, "shifts_whose_sign_they_disagree_on": 0, "their_mean_span": "0.08 eV, or 7% of the shifts' mean size"}, "clean_face's_top_atoms'_binding_energies_in_r²SCAN_eV": ["O bonded to H and 2 Al, 0.0 Å deep: 535.89", "O bonded to 4 Al, 2.2 Å deep: 534.48"], "structure": {"about": "In Å, with z along the outward normal. The atoms with lines are numbered, and the rest of the species and the slab's nearest atoms follow.", "cell_ang": [[12.576, 0.0, 0.0], [-6.288, 10.891, 0.0], [0.0, 0.0, 23.0]], "atoms": ["Ti1 0.00 0.00 0.00", "O2 0.39 -1.64 0.82", "C3 -1.76 1.43 1.99", "C4 1.91 -2.99 2.07", "O5 1.82 -0.35 -1.28", "O6 -0.98 -0.78 -1.39", "C -2.95 2.34 1.70", "C -1.96 0.62 3.26", "O -1.56 0.56 0.89", "H -2.75 2.94 0.81", "H -3.85 1.73 1.52", "H -3.14 3.00 2.54", "H -0.86 2.05 2.11", "H -2.83 -0.04 3.16", "H -1.08 0.00 3.45", "H -2.11 1.27 4.12", "C 0.67 -2.11 2.12", "C -0.55 -2.87 2.63", "H 2.16 -3.35 3.07", "H 1.72 -3.86 1.43", "H 2.76 -2.45 1.67", "H 0.86 -1.24 2.77", "H -0.70 -3.77 2.03", "H -1.44 -2.25 2.57", "H -0.41 -3.18 3.67", "C 3.23 0.55 2.12", "C 2.24 1.60 1.65", "C 1.86 2.54 2.78", "O 1.10 1.00 1.12", "H 4.17 1.01 2.45", "H 3.46 -0.16 1.32", "H 2.82 -0.03 2.95", "H 2.72 2.19 0.85", "H 2.74 3.03 3.21", "H 1.18 3.32 2.43", "H 1.35 1.98 3.58", "H 2.37 -0.77 -0.59", "H -2.43 0.99 -0.51", "H 0.94 -2.56 -0.53", "Al -0.64 -2.33 -2.27", "Al 2.95 0.77 -2.26", "Al -2.40 -0.29 -2.57", "Al 2.06 -1.88 -2.62", "H -4.34 3.66 -0.50", "O -0.03 1.85 -1.28", "O 2.56 2.30 -1.40", "H 4.65 0.56 -0.50", "H 3.31 2.92 -1.38", "H 0.04 2.46 -0.53", "O -1.94 3.84 -1.36", "O 3.45 -2.36 -1.37", "H -3.39 -0.98 -0.49", "O -2.01 -1.87 -3.52", "O -2.71 1.20 -1.43", "O 0.91 -2.83 -1.47", "H -1.39 -3.68 -0.52", "O 3.23 -0.69 -3.50", "O -3.58 -1.26 -1.39", "H 1.40 4.01 -0.55", "O 0.50 -1.40 -3.54"]}, "run_times": ["the ground state of a slab in VASP, in PBEsol and then r²SCAN and then HSE06, with its answer to a field (187 atoms): 2,422 s on 16 vCPUs (Intel Xeon).", "a core hole of a slab in VASP, in PBEsol and then r²SCAN and then HSE06, 6 runs (187 atoms): 1,032 to 2,267 s each on 16 vCPUs (AMD EPYC, Intel Xeon)."]}